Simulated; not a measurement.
{"series": "Ru(CH3C(O)CC(CH3)O)(acac)2* (acac is acetylacetonate, C5H7O2), on the clean faces of conductors", "what_changes": "the face", "about": "These values are gathered from the members' own records, and the series may have further members that aren't given here. A pair of members is compared in the methods that have both. The methods disagree on it if two put it in opposite orders, each by more than any stated margin, and it's otherwise too close to tell if one is within that margin. Signs are counted likewise. A percentage is null where the mean size is within the margin. Agreement between methods doesn't show that they're right.", "quantities": [{"quantity": "the energy of Ru(solid) + 15 CH4(g) + 6 H2O(g) → Ru(CH3C(O)CC(CH3)O)(acac)2* + 26 H2(g), in eV", "methods_and_checks": ["Plane-wave PAW DFT. rev-vdW-DF2 made the structures and vibrations, from starts that learned potentials proposed, and r²SCAN+rVV10, optB88-vdW and RPBE are single points on those structures. optB88-vdW is close kin to rev-vdW-DF2, so their agreement shows little, and RPBE has no dispersion, so it binds large fragments too weakly. A star marks what is adsorbed. Each fragment is alone in its cell on a clean face, where a film that grows is crowded and rough. Energies are electronic, with no zero-point energy unless they say so. Against 9 binding energies of H, O and small molecules on Ru, Rh and Ir, derived from measurements, the mean absolute error was 0.33 eV (29% of the mean size) in rev-vdW-DF2, 0.49 (43%) in r²SCAN+rVV10, 0.33 (29%) in optB88-vdW and 0.29 (25%) in RPBE. In rev-vdW-DF2, all of them were too strong. RPBE's error is mostly that of NH₃ and two alkanes, which it binds too weakly or not at all. In rev-vdW-DF2, 7 differences between them of over 0.2 eV (0.61 on average) were 25% off, and 100% had the right sign. So rev-vdW-DF2 missed our pass mark (0.2 eV and 25%, with differences under 50% off and 85% right in sign). Trends between faces are barely tested. No measured case had a halogen, a precursor or a large ligand, or was on Mo or a compound. In all 26 whole reactions that were checked against tabulated enthalpies (of metal halides, carbonyls and RuO₄), all four methods put the way from the gaseous precursor to the film too far uphill, by a mean 1.6 to 1.9 eV a molecule (47% to 57% of the mean size). Their spread doesn't show this error, and how it's shared among the steps is unknown."], "members": [{"member": "CsCl-type RuSi(110)", "rev-vdW-DF2": 14.83, "r²SCAN+rVV10": 16.52, "optB88-vdW": 14.0, "RPBE": 21.18}, {"member": "RuAl(100)", "rev-vdW-DF2": 11.26, "r²SCAN+rVV10": 13.28, "optB88-vdW": 10.18, "RPBE": 17.52}], "agreement": {"margin": 0.05, "all methods but RPBE": {"on_each_member's_sign": {"agree": 2, "disagree": 0}, "on_each_pair's_order": {"agree": 1, "disagree": 0}}, "all methods": {"on_each_member's_sign": {"agree": 2, "disagree": 0}, "on_each_pair's_order": {"agree": 1, "disagree": 0}}, "r²SCAN+rVV10 against rev-vdW-DF2": {"on_each_member's_sign": {"agree": 2, "disagree": 0}, "on_each_pair's_order": {"agree": 1, "disagree": 0}, "mean_difference": 1.85, "mean_absolute_difference_as_percent_of_the_mean_size": 14.2, "mean_absolute_difference_in_changes_between_members_as_percent_of_their_mean_size": 9.2}, "optB88-vdW against rev-vdW-DF2": {"on_each_member's_sign": {"agree": 2, "disagree": 0}, "on_each_pair's_order": {"agree": 1, "disagree": 0}, "mean_difference": -0.955, "mean_absolute_difference_as_percent_of_the_mean_size": 7.3, "mean_absolute_difference_in_changes_between_members_as_percent_of_their_mean_size": 7.0}, "RPBE against rev-vdW-DF2": {"on_each_member's_sign": {"agree": 2, "disagree": 0}, "on_each_pair's_order": {"agree": 1, "disagree": 0}, "mean_difference": 6.3, "mean_absolute_difference_as_percent_of_the_mean_size": 48.3, "mean_absolute_difference_in_changes_between_members_as_percent_of_their_mean_size": 2.5}}}]}